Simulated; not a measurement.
{"formula": "Cs2SiF6", "space_group": "Fm-3m", "property": "dielectric response", "method": {"name": "r²SCAN perturbation theory, at 0 K", "program": "our DFT code", "known_error": "In our tests against measurements, in r²SCAN, electronic permittivities of main-group and closed-shell compounds were typically 4% too high (65 crystals), and static ones under 20 were 4% off (85, mostly measured at room temperature)."}, "notes": ["The indices and the reflectance, at normal incidence, hold well below the gap and above the vibrations, and the polarisability is by Clausius and Mossotti's relation.", "Tensors have x along a and y in the plane of a and b, and a Born tensor is that of the atom at its site's listed position, with a row for each direction of the field.", "The listed frequencies are harmonic, at Γ and transverse, with each degenerate set given once. Stability away from Γ wasn't calculated.", "The remaining notes are on the crystal's structure and ground state.", "The gap of a halide in r²SCAN is typically 25 to 35% too narrow, by our tests."], "caution": "The crystal's structure or ground state is in some doubt; see the notes after the results.", "structure": {"cell": {"a": 8.885}, "sites": [["Cs", "8c", 0.25, 0.25, 0.25], ["Si", "4a", 0, 0, 0], ["F", "24e", 0.1913, 0, 0]], "relaxed_in": "r²SCAN", "starting_structure": "a measured one from the Crystallography Open Database"}, "values": {"static_permittivity": 4.88, "electronic_permittivity": 1.97, "ionic_permittivity": 2.91, "refractive_index": 1.4, "principal_refractive_indices": [1.403, 1.403, 1.403], "birefringence": 0.0, "reflectance_below_the_gap": 0.028, "electronic_polarisability_Å3_per_formula_unit": 10.2, "static_permittivity_tensor": [[4.88, 0, 0], [0, 4.88, 0], [0, 0, 4.88]], "electronic_permittivity_tensor": [[1.97, 0, 0], [0, 1.97, 0], [0, 0, 1.97]], "born_charges_e": [{"site": "Cs", "mean": 1.31}, {"site": "Si", "mean": 3.23}, {"site": "F", "mean": -0.98, "tensor": [[-1.18, 0, 0], [0, -0.88, 0], [0, 0, -0.88]]}], "infrared_active_frequencies_cm-1": [94, 467, 718], "permittivity_that_each_adds": [2.51, 0.11, 0.29], "other_optical_frequencies_cm-1": [66, 86, 263, 393, 468, 638], "highest_polar_longitudinal_frequency_cm-1": 773}, "measured": ["The measured highest infrared-active phonon that isn't an LO mode is 723 cm⁻¹, by infrared absorption, on a powder (Butucelba, thesis, 1971).", "The measured refractive index is about 1.38, the lower end of a range up to 1.39 (quoted by Rusevich et al., Materials, 2025).", "A measured frequency includes anharmonicity, which a harmonic one leaves out, and a mode that the measurement doesn't see can lie higher.", "An index that is measured with visible or near-infrared light lies above its long-wavelength limit, and the more so the nearer the light is to the gap.", "Measured: refractive index 1.391 (cubic, at 589 nm).", "Measured: refractive index 1.3847 (at 589 nm)."], "ground_state": {"method": "r²SCAN", "program": "our DFT code", "energy_above_hull_meV_per_atom": 0, "magnetic_order": "none"}, "notes_on_the_results": {"notes": ["Of the 2.91 that the ions add to the mean permittivity, 2.51 comes from the vibration at 94 cm⁻¹ (kinetic energy 53% F, 35% Cs and 12% Si) and 0.29 from that at 718 cm⁻¹ (63% Si and 36% F). The polar vibrations' mean frequency, weighted by what each adds and taken over inverse squares, is 101 cm⁻¹.", "The lowest optical vibration's kinetic energy is 100% Cs, and the highest one's 63% Si and 36% F.", "The structure's symmetry forbids piezoelectricity.", "The remaining notes are on the crystal's structure and ground state.", "Only estimates put some other structures of this formula higher, so one may still be lower. They rest partly on a stored DFT result in VASP's r²SCAN, shifted by a fit to the scale of our DFT code's r²SCAN, and partly on a structure that a learned potential relaxed, and DFT didn't."]}, "run_times": {"this_property": ["Our DFT code, r²SCAN DFPT Γ-point phonons, permittivity and Born charges with their ground state (9 atoms, 4×4×4 k-mesh, further k-points of its own for the field's response): 34 s on 4 vCPUs (AMD EPYC)."]}}